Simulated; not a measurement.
{"formula": "BaAlGeF", "space_group": "P4/nmm", "property": "core-level shift in X-ray photoemission", "of": {"line": "F 1s", "reference": "LiF, in space group 225"}, "method": {"name": "r²SCAN without spin–orbit coupling, with a core electron lifted to the Fermi level on one atom in a supercell of 64 atoms, and the valence electrons relaxed (ΔSCF). Our own script subtracts the reference crystal's result", "program": "VASP 6.6.1, with our DFT code and pydefect 0.10.1 for a charged supercell's images", "known_error": "We have set no line of F against a measurement. Counted from the valence band's top, O's line in four ionic oxides came out 1.1 to 1.4 eV too high in our tests, and any such error in the reference's line makes this shift too low."}, "notes": ["The reference is counted from its valence band's top, so the shift is higher than it would be from its Fermi level, by up to its gap. The reference's hole is corrected for its periodic images, and that is subtracted with it.", "A positive shift is a higher binding energy than the reference's. The initial-state part is from the level's depth in the ground state, and the screening part is positive where the hole is screened less well than in the reference. Satellites, vibrations and surfaces are left out.", "The level's depth is from the crystal's own cell, and the screening part from two runs of the supercell with the same settings, with the hole and without. There the hole's atom is a species of its own, and the others may have softer PAW files.", "The reference was calculated at its measured structure."], "caution": "The crystal's structure or ground state is in some doubt; see the notes after the results.", "values": {"binding_energy_shift_eV": 3.3, "initial_state_part_eV": 5.2, "screening_part_eV": -1.9, "counted_from": "the Fermi level", "reference_counted_from": "the valence band's top"}, "structure": {"origin_choice": 2, "cell": {"a": 4.227, "c": 9.894}, "sites": [["Ba", "2c", 0.25, 0.25, 0.3418], ["Al", "2a", 0.75, 0.25, 0], ["Ge", "2c", 0.25, 0.25, 0.8452], ["F", "2b", 0.75, 0.25, 0.5]], "relaxed_in": "r²SCAN", "starting_structure": "a calculated one from the Materials Project"}, "ground_state": {"method": "r²SCAN", "program": "our DFT code", "energy_above_hull_meV_per_atom": 0, "magnetic_order": "none"}, "notes_on_the_results": {"notes": ["Only the shift is given, since we have no measured line of the reference to set a scale.", "The line of LiF is counted from r²SCAN's valence top, which usually lies too high in a salt. A metal has no such error to cancel that, so its energy here may be too low by 1 eV or more.", "The remaining notes are on the crystal's structure and ground state.", "The ground state's bands, in r²SCAN, touch or overlap only slightly, and that functional can close a real gap."]}, "run_times": {"this_property": ["Our DFT code, r²SCAN DFPT permittivity and Born charges with their ground state (2 atoms, 8×8×8 k-mesh, further k-points of its own for the field's response): 19 s on 4 vCPUs (Intel Xeon).", "pydefect, image-charge correction: 2 s on 4 vCPUs (AMD EPYC).", "Its runs, timed or not, include those on its reference."]}}